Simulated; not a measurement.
{"formula": "C13H15NO3", "space_group": "P-1", "property": "band gap", "method": {"name": "HSE06, without phonons or spin–orbit coupling, but for the values that name the coupling", "program": "dft", "known_error": "In our tests on crystals of molecules or rare-gas atoms, HSE06's gap was 2 to 4.6 eV narrower than our G₀W₀'s and 3.8 narrower than one measured band gap, though 0.3 above one edge of absorption."}, "notes": ["Coordinates of k are in the reciprocal axes of the conventional cell."], "values": {"band_gap_eV": 4.19, "gap_type": "direct", "valence_top_at": "zone-boundary point k = (0.5, 0, 0)", "conduction_bottom_at": "zone-boundary point k = (0.5, 0, 0)", "least_direct_gap_eV": 4.19, "band_gap_with_spin_orbit_eV": 4.19}, "structure": {"cell": {"a": 5.048, "b": 10.274, "c": 11.39, "alpha": 106.71, "beta": 102.07, "gamma": 93.82}, "sites": [["C", "2i", 0.0159, 0.23, 0.1593], ["C", "2i", 0.0221, 0.3549, 0.2742], ["C", "2i", 0.0432, 0.4921, 0.2524], ["C", "2i", 0.161, 0.4905, 0.856], ["C", "2i", 0.1719, 0.8753, 0.8331], ["C", "2i", 0.19, 0.1681, 0.5229], ["C", "2i", 0.2346, 0.5939, 0.3297], ["C", "2i", 0.227, 0.6791, 0.674], ["C", "2i", 0.3059, 0.8291, 0.7379], ["C", "2i", 0.3499, 0.0478, 0.3484], ["C", "2i", 0.4359, 0.0563, 0.8333], ["C", "2i", 0.4429, 0.7983, 0.1269], ["C", "2i", 0.4747, 0.943, 0.736], ["H", "2i", -0.0223, 0.1295, 0.4737], ["H", "2i", 0.134, 0.558, 0.9451], ["H", "2i", 0.1368, 0.3852, 0.8586], ["H", "2i", 0.2063, 0.3519, 0.3438], ["H", "2i", 0.1759, 0.651, 0.5712], ["H", "2i", 0.1948, 0.0799, 0.9645], ["H", "2i", 0.2082, 0.2738, 0.5821], ["H", "2i", 0.2457, 0.6963, 0.3208], ["H", "2i", 0.2205, 0.7893, 0.1097], ["H", "2i", 0.2645, 0.1031, 0.5795], ["H", "2i", 0.3824, 0.578, 0.4067], ["H", "2i", 0.3716, 0.5177, 0.8516], ["H", "2i", 0.3934, 0.6226, 0.7016], ["H", "2i", 0.4988, 0.2593, 0.958], ["H", "2i", 0.512, 0.7526, 0.2015], ["O", "2i", 0.1588, 0.2273, 0.083], ["O", "2i", 0.2157, 0.9432, 0.345], ["O", "2i", 0.355, 0.1703, 0.4344], ["N", "2i", 0.2549, 0.0136, 0.8908]], "relaxed_in": "r²SCAN+rVV10", "starting_structure": "a measured one from the Crystallography Open Database"}, "ground_state": {"method": "r²SCAN+rVV10", "program": "dft", "energy_above_hull_meV_per_atom": 177, "band_gap_eV": 3.43, "magnetic_order": "none"}, "notes_on_the_results": {"notes": ["Spin–orbit coupling doesn't change the gap in r²SCAN on this structure, and so is taken not to change HSE06's.", "The remaining notes are on the crystal's structure and ground state.", "Its volume ends 9% smaller than in the measured structure from which it began. The calculation leaves out thermal and zero-point expansion."]}, "run_times": {"this_property": ["HSE06 single point with band energies (64 atoms, 12 k-points, bands at 4 k-points): 22 s on 16 vCPUs (AMD EPYC).", "r²SCAN single point, 2 runs (64 atoms): 13 s (84 k-points) and 15 s (20 k-points) on 16 vCPUs.", "r²SCAN single point with band energies, 3 runs (64 atoms, 20 k-points): from 10 s (bands at 38 k-points) to 19 s (bands at 15 k-points) on 16 vCPUs, summing to 41 s.", "r²SCAN+SOC single point with band energies (64 atoms, 20 k-points, with a search for the band edges over many further k-points): 24 s on 16 vCPUs (Intel Xeon).", "Together these used 31 vCPU-minutes.", "Of these, the runs added for a study of the band edges with spin–orbit coupling (methods run: r²SCAN, r²SCAN+SOC) used 25 vCPU-minutes.", "A calculation may also rest on runs that weren't added for it."]}}